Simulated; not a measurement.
{"formula": "KTa2Te4", "space_group": "C2/m", "property": "Bader charges", "method": {"name": "r²SCAN+rVV10, with Bader's analysis of the density", "program": "our DFT code", "known_error": "In our tests on over 100 crystals, our DFT code's and VASP's mean charges of an element differed by 0.01 e in the median, and by about 0.3 e at most, in perchlorates, where our DFT code's match a calculation with all the electrons."}, "notes": ["A Bader charge is not an oxidation state: in a salt it's usually smaller, and in an alloy it also counts how the atoms share the space.", "Our own script averages the atoms' charges, and gives any maximum of the density on a bond between two like atoms of a non-metal or metalloid to those atoms.", "Electrons between the atoms, as in an electride, count as an atom's unless the density has a maximum there.", "The values leave out spin–orbit coupling."], "structure": {"cell": {"a": 17.827, "b": 3.62, "c": 6.59, "beta": 103.93}, "sites": [["K", "2a", 0, 0, 0], ["Ta", "4i", 0.254, 0, 0.3195], ["Te", "4i", 0.1291, 0, 0.5049], ["Te", "4i", 0.334, 0, 0.9846]], "relaxed_in": "r²SCAN+rVV10", "starting_structure": "a calculated one from the Alexandria database"}, "values": {"mean_charges_e": {"K": 0.78, "Ta": 1.12, "Te": -0.76}, "mean_basin_volumes_Å3": {"K": 23.1, "Ta": 16.0, "Te": 37.7}}, "ground_state": {"method": "r²SCAN+rVV10", "program": "our DFT code", "energy_above_hull_meV_per_atom": 5, "magnetic_order": "none"}, "run_times": {"this_property": ["Our DFT code, r²SCAN+rVV10 single point with Bader charges (7 atoms, 480 k-points): 26 s on 16 vCPUs (Intel Xeon)."]}}